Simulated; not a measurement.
{"formula": "Ac2ScGaO6", "space_group": "Fm-3m", "property": "band gap", "method": {"name": "HSE06, without phonons or spin–orbit coupling, but for the values that name the coupling", "program": "dft", "known_error": "In our tests on crystals other than halides to which it gave 4 to 6 eV, HSE06 missed 14 measured band gaps by 0.4 eV on average, nearly always too narrow, and 28 edges of absorption by as much, either way."}, "notes": ["HSE06's band edges were sought on its k-mesh, at points where the ground state's bands lie at or near their edges, and where its own levels pointed to a narrower gap. So a place that symmetry doesn't fix is usually taken from those bands, and is only rough.", "The change that spin–orbit coupling makes to the gap is from HSE06 made self-consistent with it.", "Coordinates of k are in the reciprocal axes of the conventional cell."], "values": {"band_gap_eV": 5.18, "gap_type": "indirect", "valence_top_at": "near k = (0.39, 0.39, 0)", "conduction_bottom_at": "Γ", "least_direct_gap_eV": 5.24, "least_direct_gap_at": "Γ", "band_gap_with_spin_orbit_eV": 5.18, "gap_type_with_spin_orbit": "direct, or nearly so", "least_direct_gap_with_spin_orbit_eV": 5.18}, "structure": {"cell": {"a": 8.033}, "sites": [["Sc", "4a", 0, 0, 0], ["Ga", "4b", 0.5, 0.5, 0.5], ["Ac", "8c", 0.25, 0.25, 0.25], ["O", "24e", 0.2556, 0, 0]], "relaxed_in": "r²SCAN", "starting_structure": "a calculated one from the Alexandria database"}, "ground_state": {"method": "r²SCAN", "program": "dft", "energy_above_hull_meV_per_atom": 18, "band_gap_eV": 4.31, "band_gap_with_spin_orbit_eV": 4.32, "magnetic_order": "none"}, "run_times": {"this_property": ["HSE06 single point with band energies, 2 runs (10 atoms, bands at 1 k-point): 5 s (3×3×3 k-mesh) and 15 s (4×4×4 k-mesh) on 16 vCPUs (Intel Xeon).", "HSE06+SOC single point with band energies (10 atoms, 3×3×3 k-mesh, bands at 1 k-point): 2.3 min on 32 vCPUs (Intel Xeon).", "Together these used 79 vCPU-minutes."]}}